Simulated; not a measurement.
{"title": "Selective deposition: a molecule's loss from a full layer of AcOH [acetic acid] on bare W(110), by heat", "notation": "A star marks what is bound to the surface. Where an atom or a bond is called the face's, it may be the layer's.", "scope": "Only a few sorts of loss were searched, and “the by-product” is whatever leaves the layer. The molecule's going back as it came isn't among them. What a scission leaves on the metal wasn't followed further. No other isomer of what leaves was searched.", "series": [{"series": "Selective deposition: a molecule's loss from a layer of AcOH [acetic acid] on each surface, by heat", "what_changes": "the surface"}, {"series": "Selective deposition: a molecule's loss from a layer of each inhibitor on bare W(110), by heat", "what_changes": "the inhibitor"}], "method": {"slab": "The slab was cut from the bulk crystal, with 4 atomic layers. The lowest 2 are held at the bulk's places. Its pattern was then repeated in a wider cell. It carries a layer of C₂H₃O₂ from AcOH, held by O–W bonds (AcOH → C₂H₃O₂* + ½ H₂), with 11 in the cell, or 7.4 per nm². Learned potentials proposed that packing, and it's full by our own criterion. For each sort of loss up to three molecules were tried, from the half that the potential finds better held (or the nearest pairs, for a disulfide), and the easiest is given. A weaker one may go sooner, and the last ones later. For this record DFT relaxed all but the 42 held atoms of the slab's 161 (W₈₄C₂₂H₃₃O₂₂), in a periodic cell of 12.94 by 12.94 Å at 118° (1.48 nm²) that is 27.5 Å high.", "dft": "Plane-wave PAW DFT, with a cutoff of 540 eV (around which the plane waves fade out), a 2×2 mesh of k-points shifted from Γ by 0.5 and 0.5 of a step, Gaussian smearing of 0.2 eV and a dipole correction. Each gas is one molecule in a box, at the same cutoff. Structures were converged on r²SCAN+rVV10's own forces, to 0.03 eV/Å unless a doubt says otherwise, by our optimiser, in which a learned potential only chooses the next point. Each energy is then a single point with a search for lower electronic states, magnetic ones included. The values in optB88-vdW, rev-vdW-DF2 and RPBE are such single points on r²SCAN+rVV10's structures, and not those methods' own minima or saddles. RPBE has no dispersion term, so can put a state that dispersion binds, as it does a large adsorbed molecule, far too high.", "search_for_reactions": "The sorts of reaction were chosen by rule, from the molecule's groups and the face's sites. Each was searched with the potential PET-MAD (PET-MAD-S 1.6, learned from r²SCAN without spin), with D3(BJ) added, from many conformers at a few sites of each kind, by climbing from half-made bonds and by driving them. DFT followed the likeliest paths of the likeliest sorts, going by their tops and by how firmly their products are held. A product is its own path's, and a lower one may lie at another site. A saddle has a negative curvature in DFT, and was followed down on both sides. No barrier was searched for between the layer and a path's own start. A lower path, or another reaction altogether, may exist.", "warnings": "The optimiser's points go through the program's interface for dynamics, which can warn of a trajectory's energy whenever the search jumps to an unrelated structure. A real change of electronic state at a given structure shows against its single point, and is then listed as a doubt.", "states": "All of these are r²SCAN+rVV10's, unless a key names another method. An atom's number is its place in the cell, and a bonded neighbour is any atom within about 1.3 times the sum of the covalent radii, which at a saddle can be a mere contact. Energies count from the surface before the step, with any arriving gas far away. An imaginary wavenumber is from DFT's curvature along a direction that the optimiser's model gave, so its size is a lower limit. Where a molecule has no bound empty level, its LUMO is a state of its box. The dipole is the whole cell's, and is positive where its positive end is on top. Positions are those of the molecule and the atoms that hold it, with the vacuum along +z."}, "known_errors": ["This method's transition states missed our check against measurements: r²SCAN+rVV10 put 18 of 19, mostly of small molecules on silicon and metals, lower against the gas than experiments do, and was off by 0.38 eV on average (76% of their mean size, or 3.7 decades in a rate at 250 °C), and rev-vdW-DF2 by 0.30 eV (59%). A second check judged r²SCAN+rVV10's mean errors by pass marks that we fixed beforehand. Its measurements are mostly of small molecules, and its desorptions mostly of weakly bound ones, near 200 K. The 55 free-energy barriers to desorption from metals were 22% off, mostly too high, which passes, but is no better than guessing one value for all (rev-vdW-DF2 was 30% off, mostly too low, and misses). Without Au and Ag r²SCAN+rVV10's error is 32%, which would miss. The 31 on bare oxides and graphite were 18% off, which passes (rev-vdW-DF2 was 29% off, and misses). The 20 prefactors of desorption were 1.5 decades off, mostly too high, which only just passes, but is no better than guessing one value for all. The 16 free-energy barriers to a first reaction on metals were 26% off, mostly too low, which misses (rev-vdW-DF2 was 26% off, mostly too low, and misses). The 14 free-energy barriers to a layer's decomposition on metals were 51% off, mostly too high, which misses, and is no better than guessing one value for all (rev-vdW-DF2 was 50% off, and misses). The worst was four times too high, in a perfect layer that left its fragments no free site, and 3 more layers gave no value. The 10 chances that a precursor reacts at a collision were 4.2 decades off, too high in 8, which misses, and is no better than guessing one value for all (rev-vdW-DF2 was 4.0 decades off, too high in 8, and misses). About half of those references are our estimates from the dose that saturates a face, whereas the calculation is for its best site. The 12 chances that H₂ or CH₄ reacts at a collision with a metal were 1.6 decades off, too high in 12, which passes (rev-vdW-DF2 was 1.0 decades off, too high in 10, and passes). The 43 full layers' densities were 27% off, which misses. On metals the outcome was right for 42 of 43 molecules that react on heating, and 18 of 27 that leave whole, which misses. Another 5 of its slowest cases hadn't ended. No rate was checked for a precursor of Mo, Ru or Hf, on a native oxide, or for any precursor on a layer.", "Outside the rates, energies are electronic ones, extrapolated to no smearing, with no zero-point, thermal or entropy terms and no spin–orbit coupling. They hold for this slab and coverage, and the slab's size wasn't varied for this case.", "The layer is one small, perfect patch, and its neighbours' rearranging adds noise to every energy. A molecule beside a gap, a step or an earlier loss may go much sooner. One that has made further bonds to the face or to its neighbours, which this layer leaves out, may go much later.", "These are calculated steps on ideal slabs, and no forecast of whether or where a film grows, even where the methods agree. A rule that we built on such steps called 22 of 50 published cases of selective deposition rightly (44%), where always saying “no selectivity” gets 25."], "doubts": ["An acid's layer on a metal may also decompose by C–H scission, which wasn't searched, and so may go far sooner than this.", "Some of these results are doubtful; see the notes after them."], "reactions": [{"sort": "C–C scission", "equation": "C₂H₃O₂* → CH₃* + CO₂", "reacting_bonds": {"where_the_path's_search_began": "with the C brought to a W atom bonded to one O and ten W, for the second molecule that was tried", "bonds_to_break": ["C107–C106"], "pairs_that_the_search_drew_together": ["C106–W76"], "bonds_free_to_break_or_stay": ["O108–W75", "O109–W80"]}, "outcome": "One saddle was found on the path.", "doubts": ["Some of these results are doubtful; see the notes after them."], "values": [{"quantity": "energy of the highest saddle, from the surface before it", "eV": {"r²SCAN+rVV10": 3.26, "optB88-vdW": 3.33, "rev-vdW-DF2": 3.22, "RPBE": 3.61}, "agreement": "The slab's 3 methods with dispersion agree on the sign, and span 0.11 eV, or 3% of r²SCAN+rVV10's value. RPBE, without dispersion, has the same sign as r²SCAN+rVV10."}, {"quantity": "reaction energy with all the products on the surface, from the surface before it", "eV": {"r²SCAN+rVV10": 2.95, "optB88-vdW": 3.05, "rev-vdW-DF2": 2.96, "RPBE": 3.38}, "agreement": "The slab's 3 methods with dispersion agree on the sign, and span 0.10 eV, or 3% of r²SCAN+rVV10's value. RPBE, without dispersion, has the same sign as r²SCAN+rVV10."}, {"quantity": "reaction energy with the by-product in the gas, from the surface before it", "eV": {"r²SCAN+rVV10": 2.97, "optB88-vdW": 2.83, "rev-vdW-DF2": 2.69, "RPBE": 1.4}, "agreement": "The slab's 3 methods with dispersion agree on the sign, and span 0.28 eV, or 9% of r²SCAN+rVV10's value. RPBE, without dispersion, has the same sign as r²SCAN+rVV10."}, {"quantity": "desorption energy of the by-product, which includes the surface's relaxation afterwards, with no barrier searched for", "eV": {"r²SCAN+rVV10": 0.02, "optB88-vdW": -0.22, "rev-vdW-DF2": -0.28, "RPBE": -1.97}, "agreement": "The slab's 3 methods with dispersion lie on both sides of zero, and span 0.30 eV."}], "states": [{"state": "the path's start", "is": "a minimum", "energy_eV": 1.9, "lengths_Å": {"C107–C106": 1.51, "C106–W76": 2.59, "O108–W75": 1.99, "O109–W80": 1.99}, "other_bonds_since_the_reactants": "W75–C107, W76–C107, W76–H111, W77–O158 and W80–C107 formed, and W76–O158 and W77–O157 parted"}, {"state": "the saddle", "is": "a saddle", "energy_eV": 3.26, "lengths_Å": {"C107–C106": 2.24, "C106–W76": 2.3, "O108–W75": 2.08, "O109–W80": 2.12}, "imaginary_wavenumber_per_cm": 276, "bonded_neighbours_Å": {"W75": "O108 2.08, C107 2.20, 10 W at 2.66 to 3.16", "W76": "C106 2.30, C107 2.48, 10 W at 2.72 to 3.22", "W80": "O109 2.12, C107 2.29, 10 W at 2.67 to 3.17", "C106": "H111 1.08, H110 1.08, H112 1.09, W76 2.30", "C107": "O109 1.29, O108 1.29, W75 2.20, W80 2.29, W76 2.48", "O108": "C107 1.29, W75 2.08", "O109": "C107 1.29, W80 2.12"}, "bader_charges_e": {"W75": 0.47, "W76": 0.42, "W80": 0.45, "C106": -0.37, "C107": 1.11, "O108": -1.16, "O109": -1.16}, "work_function_eV": 3.39, "dipole_e_Å": 1.34, "other_bonds_since_the_reactants": "W77–O158 formed, and W76–O158 and W77–O157 parted"}, {"state": "the path's end", "is": "a minimum", "energy_eV": 2.95, "lengths_Å": {"C107–C106": 2.78, "C106–W76": 2.18, "O108–W75": 2.18, "O109–W80": 2.23}, "bonded_neighbours_Å": {"W75": "O108 2.18, C107 2.19, 10 W at 2.70 to 3.18", "W76": "C106 2.18, 10 W at 2.68 to 3.20", "W80": "C107 2.18, O109 2.23, 10 W at 2.68 to 3.20", "C106": "H111 1.08, H110 1.08, H112 1.10, W76 2.18", "C107": "O109 1.25, O108 1.26, W80 2.18, W75 2.19", "O108": "C107 1.26, W75 2.18", "O109": "C107 1.25, W80 2.23"}, "bader_charges_e": {"W75": 0.44, "W76": 0.41, "W80": 0.41, "C106": -0.42, "C107": 1.27, "O108": -1.18, "O109": -1.18}, "work_function_eV": 3.4, "dipole_e_Å": 1.33, "other_bonds_since_the_reactants": "W75–C107, W77–O158 and W80–C107 formed, and W76–O158 and W77–O157 parted"}, {"state": "the surface after the step", "is": "a minimum", "lengths_Å": {"C106–W76": 2.43}, "bonded_neighbours_Å": {"W75": "C106 2.25, 10 W at 2.64 to 3.15", "W76": "H111 2.14, C106 2.43, 10 W at 2.63 to 3.20", "W80": "C106 2.43, 10 W at 2.61 to 3.19", "C106": "H110 1.10, H111 1.12, H112 1.13, W75 2.25, W80 2.43, W76 2.43"}, "bader_charges_e": {"W75": 0.26, "W76": 0.16, "W80": 0.17, "C106": -0.55}, "work_function_eV": 3.24, "dipole_e_Å": 1.47, "other_bonds_since_the_reactants": "W75–C106, W76–H111, W77–O158 and W80–C106 formed, and W76–O158 and W77–O157 parted"}, {"state": "the leaving gas", "is": "a molecule of CO₂", "bonded_neighbours_Å": {"C107": "O108 1.16, O109 1.16", "O108": "C107 1.16", "O109": "C107 1.16"}, "bader_charges_e": {"C107": 2.34, "O108": -1.17, "O109": -1.17}, "homo_lumo_gap_eV": {"r²SCAN+rVV10": 9.0}}], "positions_Å": {"the saddle": "W75 4.40 10.34 12.59; W76 4.26 13.10 12.76; W80 6.96 11.53 12.64; C106 4.08 13.10 15.06; C107 5.34 11.43 14.26; O108 4.58 10.47 14.67; O109 6.53 11.63 14.71; H110 3.75 12.22 15.61; H111 3.25 13.79 15.07; H112 4.96 13.54 15.51", "the surface after the step": "W75 4.43 10.38 12.57; W76 4.29 13.08 12.57; W80 6.92 11.51 12.56; C106 5.21 11.62 14.28; H110 4.69 10.92 14.96; H111 4.82 12.62 14.59; H112 6.28 11.65 14.64"}, "notes_on_the_results": {"doubts": ["The path's start lies 1.90 eV above the surface before the step. No path up to it was converged, so a higher saddle may lie there."]}}, {"sort": "C–O scission", "equation": "C₂H₃O₂* → C₂H₃O* + O*", "reacting_bonds": {"where_the_path's_search_began": "with the C brought to a W atom bonded to one O and ten W, for the third molecule that was tried", "bonds_to_break": ["C86–O88"], "pairs_that_the_search_drew_together": ["C86–W67"]}, "outcome": "One saddle was found on the path.", "values": [{"quantity": "energy of the highest saddle, from the surface before it", "eV": {"r²SCAN+rVV10": 2.2, "optB88-vdW": 2.17, "rev-vdW-DF2": 2.13, "RPBE": 2.47}, "agreement": "The slab's 3 methods with dispersion agree on the sign, and span 0.07 eV, or 3% of r²SCAN+rVV10's value. RPBE, without dispersion, has the same sign as r²SCAN+rVV10."}, {"quantity": "reaction energy with all the products on the surface, from the surface before it", "eV": {"r²SCAN+rVV10": 2.0, "optB88-vdW": 1.96, "rev-vdW-DF2": 1.94, "RPBE": 2.3}, "agreement": "The slab's 3 methods with dispersion agree on the sign, and span 0.06 eV, or 3% of r²SCAN+rVV10's value. RPBE, without dispersion, has the same sign as r²SCAN+rVV10."}], "states": [{"state": "the saddle", "is": "a saddle", "energy_eV": 2.2, "lengths_Å": {"C86–O88": 1.92, "C86–W67": 2.68}, "imaginary_wavenumber_per_cm": 312, "bonded_neighbours_Å": {"W67": "O88 1.79, C86 2.68, 10 W at 2.74 to 3.26", "C86": "O87 1.27, C85 1.51, W72 2.30, W67 2.68", "O88": "W67 1.79"}, "bader_charges_e": {"W67": 0.72, "C86": 0.62, "O88": -0.91}, "work_function_eV": 2.98, "dipole_e_Å": 1.67, "other_bonds_since_the_reactants": "W72–C86 formed"}, {"state": "the path's end", "is": "a minimum", "energy_eV": 2.0, "lengths_Å": {"C86–O88": 2.52, "C86–W67": 2.92}, "bonded_neighbours_Å": {"W67": "O88 1.73, 10 W at 2.75 to 3.29", "C86": "O87 1.24, C85 1.50, W72 2.16", "O88": "W67 1.73"}, "bader_charges_e": {"W67": 0.81, "C86": 0.59, "O88": -0.92}, "work_function_eV": 2.96, "dipole_e_Å": 1.69, "other_bonds_since_the_reactants": "W72–C86 formed"}]}], "rates": {"about": "Rates are by transition-state theory, from each named method's energies on r²SCAN+rVV10's structures, with a value for each temperature. The spread is the range of the methods' logarithms. rev-vdW-DF2 and optB88-vdW are close kin, so their agreement shows little. Gases are ideal, with their translation, rigid rotation, symmetry number and spin. Calculated vibrations are r²SCAN+rVV10's harmonic ones, of the whole molecule and of the surface's light atoms that it engages. A small imaginary one counts as real, and any under 50 cm⁻¹ is raised to that. Estimated vibrations come from a rule of ours, which turns a gas's rigid motions into soft vibrations and is fitted to calculated ones, so their prefactors are only typical ones. On 919 calculated states, most of them outside that fit, it misses the free energy's thermal part by 12% on average (about 13-fold in a rate at 280 °C), and by far more with bulky ligands, so it's shifted to match a like calculated state where there is one. Every site is taken to cover 0.2 nm², to match the calculated one, to ignore its neighbours and to trap each molecule that strikes it while it's empty. Desorption follows from that by detailed balance. “At once” marks a constant over kT/h, about 10¹³ s⁻¹, where this theory fails and no spread is given. A reaction's rate is how fast an unreacted site is converted for good, if that were its only reaction. A product can fall back until its by-product leaves, or until a further step uses it up, which is assumed to take a second. Only the time that a site spends unreacted is counted, so a rate can exceed that step's. A layer's group that leaves as a molecule counts as lost only once it's in the gas. Tunnelling, other conformers and a weakly bound molecule's free gliding are left out, so the spread isn't the whole error. These are single steps on an ideal face, and not rates of growth.", "celsius": [150, 250, 350, 450], "reactions": [{"equation": "C₂H₃O₂* → CH₃* + CO₂", "vibrations": "estimated", "over_its_transition_state": {"log10_prefactor_per_second_at_250_C": 13.3, "arrhenius_activation_energy_eV_at_250_C": {"r²SCAN+rVV10": 3.21, "rev-vdW-DF2": 3.18, "optB88-vdW": 3.28}, "log10_rate_constant_per_second": {"r²SCAN+rVV10": [-24.9, -17.6, -12.7, -9.1], "rev-vdW-DF2": [-24.5, -17.3, -12.4, -8.8], "optB88-vdW": [-25.8, -18.3, -13.2, -9.6], "spread": [1.3, 1.0, 0.8, 0.8]}}, "log10_reverse_rate_constant_per_second": {"r²SCAN+rVV10": [9.2, 10.0, 10.6, 11.0], "rev-vdW-DF2": [9.8, 10.5, 11.0, 11.4], "optB88-vdW": [9.6, 10.3, 10.9, 11.2], "spread": [0.6, 0.5, 0.4, 0.4]}, "desorption_of_its_by_product": "at once", "log10_rate_per_site_per_second_if_it_were_the_only_reaction": {"r²SCAN+rVV10": [-24.9, -17.6, -12.7, -9.1], "rev-vdW-DF2": [-24.5, -17.3, -12.4, -8.8], "optB88-vdW": [-25.8, -18.3, -13.2, -9.6], "spread": [1.3, 1.0, 0.8, 0.8]}}, {"equation": "C₂H₃O₂* → C₂H₃O* + O*", "note": "By r²SCAN+rVV10 at 150 °C its product mostly falls back, so its rate rests on the assumed further step, and would be higher if that is quicker, as when its parts move apart on the metal or one of them desorbs.", "vibrations": "calculated and estimated", "over_its_transition_state": {"log10_prefactor_per_second_at_250_C": 13.3, "arrhenius_activation_energy_eV_at_250_C": {"r²SCAN+rVV10": 2.15, "rev-vdW-DF2": 2.08, "optB88-vdW": 2.12}, "log10_rate_constant_per_second": {"r²SCAN+rVV10": [-12.4, -7.5, -4.1, -1.7], "rev-vdW-DF2": [-11.5, -6.8, -3.5, -1.2], "optB88-vdW": [-12.0, -7.2, -3.9, -1.5], "spread": [0.9, 0.7, 0.6, 0.5]}}, "log10_reverse_rate_constant_per_second": {"r²SCAN+rVV10": [10.5, 11.1, 11.5, 11.8], "rev-vdW-DF2": [10.7, 11.2, 11.6, 11.9], "optB88-vdW": [10.4, 11.0, 11.4, 11.7], "spread": [0.3, 0.2, 0.2, 0.2]}, "log10_rate_of_first_reaching_its_product_per_site_per_second": {"r²SCAN+rVV10": [-12.4, -7.5, -4.1, -1.7], "rev-vdW-DF2": [-11.5, -6.8, -3.5, -1.2], "optB88-vdW": [-12.0, -7.2, -3.9, -1.5], "spread": [0.9, 0.7, 0.6, 0.5]}, "log10_rate_per_site_per_second_if_it_were_the_only_reaction": {"r²SCAN+rVV10": [-22.9, -18.5, -15.6, -13.5], "rev-vdW-DF2": [-22.2, -18.0, -15.2, -13.1], "optB88-vdW": [-22.4, -18.1, -15.3, -13.2], "spread": [0.7, 0.5, 0.4, 0.4]}}]}, "notes_on_the_results": {"doubts": ["The layer is crowded, in that its weakest molecule gains 1.5 eV less than a lone one in r²SCAN+rVV10. Any one molecule's loss can relieve that, so a fast loss may only thin the layer.", "In C₂H₃O₂* → C₂H₃O* + O* nothing was followed to the gas. Its products lie where the path ended, which may be far above their lowest places. So the molecule may decompose nearly as fast as it crosses that top."]}, "run_times": ["r²SCAN+rVV10 relaxation, with the learned potential PET-MAD choosing the steps, 2 runs (158 to 161 atoms): 293 to 1,108 s each on 16 vCPUs (AMD EPYC, Intel Xeon).", "r²SCAN+rVV10 single point, with a search for lower electronic states, 8 runs (158 to 161 atoms): 997 to 1,965 s each on 16 vCPUs (AMD EPYC, Intel Xeon).", "search for the step's paths with the learned potential PET-MAD and D3(BJ), 2 runs (161 atoms): 2,548 to 7,709 s each on 32 vCPUs (AMD EPYC, Intel Xeon).", "r²SCAN+rVV10 search for saddles and their ends in the DFT code, with the learned potential PET-MAD choosing the steps, 2 runs (161 atoms): 1,990 to 7,638 s each on 16 vCPUs (AMD EPYC, Intel Xeon).", "rev-vdW-DF2 single point, with a search for lower electronic states (161 atoms): 1,016 s on 16 vCPUs (AMD EPYC).", "optB88-vdW single point, with a search for lower electronic states (161 atoms): 633 s on 16 vCPUs (Intel Xeon).", "RPBE single point, with a search for lower electronic states (161 atoms): 675 s on 16 vCPUs (AMD EPYC).", "rev-vdW-DF2 single points on 2 structures in the DFT code, with a search for lower electronic states (161 atoms): 2,593 s on 16 vCPUs (Intel Xeon).", "optB88-vdW single points on 2 structures in the DFT code, with a search for lower electronic states (161 atoms): 1,585 s on 16 vCPUs (AMD EPYC).", "RPBE single points on 2 structures in the DFT code, with a search for lower electronic states (161 atoms): 1,023 s on 16 vCPUs (AMD EPYC).", "r²SCAN+rVV10 relaxation of a molecule in the DFT code, with the learned potential PET-MAD choosing the steps (3 atoms): 29 s on 8 vCPUs (AMD EPYC).", "r²SCAN+rVV10 single point of a molecule in the DFT code, with a search for lower electronic states (3 atoms): 33 s on 8 vCPUs (AMD EPYC).", "rev-vdW-DF2 single point of a molecule in the DFT code, with a search for lower electronic states (3 atoms): 29 s on 8 vCPUs (AMD EPYC).", "optB88-vdW single point of a molecule in the DFT code, with a search for lower electronic states (3 atoms): 24 s on 8 vCPUs (AMD EPYC).", "RPBE single point of a molecule in the DFT code, with a search for lower electronic states (3 atoms): 14 s on 8 vCPUs (AMD EPYC).", "rev-vdW-DF2 single points on 3 structures in the DFT code, with a search for lower electronic states (161 atoms): 3,150 s on 16 vCPUs (Intel Xeon).", "optB88-vdW single points on 3 structures in the DFT code, with a search for lower electronic states (161 atoms): 2,194 s on 16 vCPUs (AMD EPYC).", "RPBE single points on 3 structures in the DFT code, with a search for lower electronic states (161 atoms): 2,341 s on 16 vCPUs (AMD EPYC).", "r²SCAN+rVV10 force constants by finite differences in the DFT code, 2 runs (161 atoms): 1,054 to 1,132 s each on 16 vCPUs (AMD EPYC)."]}